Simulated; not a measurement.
{"material": "perovskite BaZrO₃ with 2 Sn for Zr in 8 formula units, with its cations in a quasi-random order, stress-free", "wanted": "its permittivity, soft modes and gap, as a capacitor's dielectric", "series": ["perovskite BaMO₃ with 2 Sn for M in 8 formula units, with its cations in a quasi-random order, stress-free: M changes", "perovskite BaZrO₃ with 2 M for Zr in 8 formula units, with its cations in a quasi-random order, stress-free: M changes", "perovskite AZrO₃ with 2 Sn for Zr in 8 formula units, with its cations in a quasi-random order, stress-free: A changes", "perovskite BaZrO₃ with n times 1 Sn for Zr, with its cations in a quasi-random order, stress-free: the share changes"], "method": "Plane-wave PAW DFT in VASP 6.6.1 (a patched build, r10), at 0 K and without spin, in a neutral periodic cell, Ba₈Zr₆Sn₂O₂₄. It has a cutoff of 600 eV, mostly the GW potentials, a correction for Pulay stress, and 8 k-points, moved a quarter of a step off Γ. Its cations' order is the one in that cell whose pair correlations are nearest to a random alloy's. The learned potential PET-MAD searched for distortions from 34 shaken starts, and PBEsol relaxed its lowest minimum. As the cell repeats, its added Sn atoms form endless rows of sites under 4 Å apart. Each functional relaxed the atoms and the lattice itself, and went on downhill wherever a vibration at Γ was unstable, alone or with a strain, whose stiffness was taken from the learned potential. So only distortions with this cell's period were tried. Force constants are by central differences: along all 117 directions in PBEsol, and along the soft and polar ones (18 in r²SCAN+rVV10 and 18 in the LDA) in the others, with PBEsol's between the rest. Optical permittivities and Born charges are by perturbation theory, which VASP doesn't have for meta-GGAs. So each permittivity that is labelled r²SCAN+rVV10 has that functional's structure and forces, but PBEsol's optical part and Born charges on that structure. For fields of 1 MV/cm, the atoms are relaxed at fixed strain under the field's forces on their zero-field Born charges, with the symmetry that the field leaves. Gaps are on a finer mesh through Γ. A hybrid's is for the r²SCAN+rVV10 structure, as PBEsol's gap there plus the hybrid's change from it on a coarse mesh. The dielectric-dependent hybrid is PBE0 with its share of exact exchange set to 1 over PBEsol's mean optical permittivity there.", "definitions": "Permittivities are relative and at fixed strain, for one domain with classical ions at 0 K, and have no part from moving walls, hopping defects or carriers. a, b and c are the conventional axes of the ideal perovskite structure, as this cell deforms them. Where it shears them, values along a, b and c are along the three perpendicular directions that lie nearest to them. A mean is a third of the trace. A numerical range is for every force constant being 0.1 eV/Å² stiffer or softer, and a permittivity is given as over a value where a direction that carries a dipole is too flat to resolve. The permittivity between two fields is the change in electric displacement over the change in field, each applied to the relaxed cell. An axis's soft mode is the lowest transverse vibration that gives at least a tenth of the ions' permittivity along it, or else the one that gives most. Where several give about a tenth, a slight change in the forces can change which that is. A negative frequency is an imaginary one. A polar distortion is one that allows a polarisation which the ions on their ideal sites wouldn't, and may be only a dopant's off-centring. Shifts are from the nearest ideal sites, less the anions' mean shift. Their polarisation has no part from the electrons, and includes that of the atoms that move around a dopant or vacancy, which isn't ferroelectricity. Space groups hold within 0.012 Å, and coordinations are Hoppe's effective ones. A cell's framework is the bonds of the cations on Zr's sites, up to 1.3 times each one's mean length. The cell counts as its phase while it keeps most of the ideal framework's bonds, gains few others, and keeps roughly its shape, so it may be tilted, distorted, or rebuilt around a dopant.", "known_errors": ["Against measurements, where the first method is judged by marks that were set beforehand. In these checks alone, a cell with any polar distortion counts as having a 1/ε of 0, since none of the measured crystals is ferroelectric.", "1/ε of zirconates, hafnates, scandates and like perovskites at room temperature, in r²SCAN+rVV10, PBEsol and the LDA: 22 values are off by a mean 10%, 13% and 11%, or with signs −2.5%, −8% and −2.3% (mark 20%). That passes.", "1/ε between undoped oxides or their axes, in r²SCAN+rVV10, PBEsol and the LDA: 20 changes are off by 23%, 24% and 26% of their mean size (mark 50%); the sign is right in 20, 20 and 20 of 20 (mark 80%). That passes. Scored again afterwards, with each polar cell's own permittivity: 20 changes are off by 24%, 26% and 26% of their mean size; the sign is right in 20, 19 and 20 of 20.", "1/ε with doping or alloying, in rutile, perovskites and MgO, where Al in rutile has only a sign, in r²SCAN+rVV10, PBEsol and the LDA: 7 changes are off by 132%, 122% and 136% of their mean size (mark 50%); the sign is right in 8, 5 and 7 of 10 (mark 80%). That misses. Scored again afterwards, with each polar cell's own permittivity: 7 changes are off by 62%, 72% and 63% of their mean size; the sign is right in 8, 6 and 7 of 10.", "The permittivity in a field has no check against measurements for such oxides.", "Undoped oxides' soft modes at room temperature, in r²SCAN+rVV10, PBEsol and the LDA: 11 values are off by a mean 17%, 27% and 15%, or with signs −14%, −27% and −9% (mark 15%). That misses.", "Undoped oxides' lattice constants at room temperature, in r²SCAN+rVV10, PBEsol and the LDA: 12 values are off by a mean 0.2%, 0.3% and 1.2%, or with signs −0.2%, −0.3% and −1.2% (mark 0.5%). That passes.", "Undoped oxides' optical permittivity, which for the first method is PBEsol's on its structure, in r²SCAN+rVV10, PBEsol and the LDA: 7 values are off by a mean 15%, 16% and 15%, or with signs 15%, 16% and 15% (mark 10%). That misses.", "Undoped oxides' gaps, mostly optical ones, in HSE06, the dielectric-dependent hybrid, r²SCAN+rVV10, PBEsol and the LDA: 18 values are off by a mean 8%, 6%, 29%, 42% and 40%, or with signs −2.6%, 3.0%, −29%, −42% and −40% (mark 10%); 11 changes are off by 38%, 20%, 38%, 48% and 43% of their mean size (mark 50%); the sign is right in 10, 11, 10, 9 and 10 of 11 (mark 80%). That passes.", "A ferroelectric cell's permittivity is that of one frozen domain. So a dopant or strain that makes it more polar can lower it here, and yet raise it at room temperature, by bringing the Curie point nearer. No such permittivity has a check against measurements.", "A finer k-mesh moved a soft mode's force constant by up to 0.1 eV/Å² in rutile, anatase and SrTiO₃, which is about 3% of a permittivity of 100, and 30% of one of 1,000. Equivalent axes can differ by as much. Four cases were repeated whole on finer meshes, which moved their gaps by under 1%.", "In the first 63 repeats in Quantum ESPRESSO, with other potentials, PBEsol's 1/ε differed by a median 3%. Soft crystals differed more: KTaO₃'s permittivity was about 330 here and 2,500 there, and BaO's 109 and 75.", "A doped cell is one arrangement, and not an average over them. So the arrangement, and the cell's shape, can decide the sign of a change, and of a trend with the share.", "The learned potential slightly favours polar forms. Of the first 135 cells that were searched again from another seed, two ended lower, by 1 and 4 meV per formula unit. "], "doubts": ["Some of these results are doubtful; see the notes after them."], "static_permittivity_along_a_b_c": {"r²SCAN+rVV10": [34.8, 34.8, 38.3], "PBEsol": [39.3, 39.3, 44.5]}, "mean_static_permittivity": {"r²SCAN+rVV10": 36.0, "PBEsol": 41.0}, "principal_static_permittivities": {"r²SCAN+rVV10": [34.8, 34.8, 38.3], "PBEsol": [37.1, 41.5, 44.5]}, "optical_permittivity_along_a_b_c": {"PBEsol on the r²SCAN+rVV10 structure": [4.84, 4.84, 4.83], "PBEsol": [4.85, 4.85, 4.83]}, "along c (the most polarisable axis in PBEsol)": {"static_permittivity's_numerical_range": {"r²SCAN+rVV10": [37.2, 39.5], "PBEsol": [42.9, 46.2]}, "permittivity_between_fields_of_±1_MV_per_cm": {"r²SCAN+rVV10": 38.3, "PBEsol": 43.9}, "polarisation_gained_in_each_field_uC_per_cm2": {"r²SCAN+rVV10": [3.31, 3.31], "PBEsol": [3.79, 3.79]}, "energy_stored_in_each_field_J_per_cm3": {"r²SCAN+rVV10": [1.66, 1.66], "PBEsol": [1.88, 1.88]}}, "soft_mode_along_a_b_c_per_cm": {"r²SCAN+rVV10": [118, 118, 118], "PBEsol": [108, 108, 108]}, "its_share_of_the_ions'_permittivity": {"r²SCAN+rVV10": [0.42, 0.42, 0.46], "PBEsol": [0.27, 0.27, 0.47]}, "the_cell's_lowest_and_highest_optical_vibration_per_cm": {"PBEsol": [28, 790]}, "gap_eV": {"r²SCAN+rVV10": 3.89, "PBEsol": 3.33, "HSE06": 4.91, "dielectric-dependent hybrid": 5.27}, "dielectric-dependent_hybrid's_share_of_exact_exchange": 0.207, "space_group": {"r²SCAN+rVV10": "P4/mmm", "PBEsol": "Cmcm", "LDA": "Cmcm"}, "a_b_c_A": {"r²SCAN+rVV10": [4.172, 4.172, 4.185], "PBEsol": [4.162, 4.162, 4.17]}, "angles_deg": {"r²SCAN+rVV10": [90.0, 90.0, 90.0], "PBEsol": [90.0, 90.0, 89.9]}, "volume_per_formula_unit_A3": {"r²SCAN+rVV10": 72.84, "PBEsol": 72.21}, "mean_polar_shift_of_Zr_along_a_b_c_A": {"r²SCAN+rVV10": [0.0, 0.0, 0.0], "PBEsol": [0.0, 0.0, 0.0]}, "mean_angle_at_the_anions_that_join_octahedra_deg": {"r²SCAN+rVV10": 180.0, "PBEsol": 173.3}, "what_explains_them_in_r²SCAN+rVV10": {"by_element": {"Ba": {"mean_bond_A": 2.953, "shortest_bond_A": 2.931, "coordination": 12.0, "largest_shift_A": 0.02, "mean_PBEsol_born_charge_along_a_b_c_e": [2.76, 2.76, 2.75]}, "Sn": {"mean_bond_A": 2.075, "shortest_bond_A": 2.067, "coordination": 6.0, "largest_shift_A": 0.0, "mean_PBEsol_born_charge_along_a_b_c_e": [4.62, 4.62, 4.54]}, "Zr": {"mean_bond_A": 2.092, "shortest_bond_A": 2.081, "coordination": 6.0, "largest_shift_A": 0.0, "mean_PBEsol_born_charge_along_a_b_c_e": [5.97, 5.97, 6.1]}, "O": {"largest_shift_A": 0.02, "mean_PBEsol_born_charge_along_a_b_c_e": [-2.8, -2.8, -2.82]}}, "framework's_bonds": {"ideal": 48, "lost": 0, "new": 0}, "valence_edge": {"over_the_mean_potential_at_the_oxygen_cores_eV": 121.77, "elements'_shares": {"O": 0.99}}, "conduction_edge": {"over_the_mean_potential_at_the_oxygen_cores_eV": 125.66, "elements'_shares": {"Zr": 0.9, "Ba": 0.05}}}, "changes": {"from": "perovskite BaZrO₃, stress-free", "1000 over the mean static permittivity": {"r²SCAN+rVV10": 7.2, "PBEsol": 6.4, "methods_agree_on_the_sign": "yes"}, "the permittivity between fields of ±1 MV/cm along the most polarisable axis": {"r²SCAN+rVV10": -10.1, "PBEsol": -12.3, "methods_agree_on_the_sign": "yes"}, "the gap, in eV": {"r²SCAN+rVV10": 0.15, "PBEsol": 0.08, "HSE06": 0.16, "dielectric-dependent hybrid": 0.2, "methods_agree_on_the_sign": "yes"}}, "r²SCAN+rVV10_structure": {"cell_A": [[8.344, 0.0, 0.0], [0.0, 8.344, 0.0], [0.0, 0.0, 8.371]], "fractional_positions": {"Ba": "0.0016 0.0016 0.0000; 0.0016 0.0016 0.5000; 0.0016 0.4984 0.0000; 0.0016 0.4984 0.5000; 0.4984 0.0016 0.0000; 0.4984 0.0016 0.5000; 0.4984 0.4984 0.0000; 0.4984 0.4984 0.5000", "Sn": "0.2500 0.2500 0.2500; 0.2500 0.2500 0.7500", "Zr": "0.2500 0.7500 0.2500; 0.2500 0.7500 0.7500; 0.7500 0.2500 0.2500; 0.7500 0.2500 0.7500; 0.7500 0.7500 0.2500; 0.7500 0.7500 0.7500", "O": "0.2500 0.2500 0.0000; 0.0023 0.2500 0.2500; 0.2500 0.0023 0.2500; 0.2500 0.2500 0.5000; 0.0023 0.2500 0.7500; 0.2500 0.0023 0.7500; 0.2500 0.7500 0.0000; 0.0005 0.7500 0.2500; 0.2500 0.4977 0.2500; 0.2500 0.7500 0.5000; 0.0005 0.7500 0.7500; 0.2500 0.4977 0.7500; 0.7500 0.2500 0.0000; 0.4977 0.2500 0.2500; 0.7500 0.0005 0.2500; 0.7500 0.2500 0.5000; 0.4977 0.2500 0.7500; 0.7500 0.0005 0.7500; 0.7500 0.7500 0.0000; 0.4995 0.7500 0.2500; 0.7500 0.4995 0.2500; 0.7500 0.7500 0.5000; 0.4995 0.7500 0.7500; 0.7500 0.4995 0.7500"}}, "notes_on_the_results": {"doubts": ["In r²SCAN+rVV10 and PBEsol a vibration is so flat that the space group, and the directions of any tilts or polarisation, aren't settled."]}, "run_times": ["a search with the learned potential PET-MAD, 3 runs (20 to 40 atoms): 70 to 115 s each on 16 vCPUs (AMD EPYC, Intel Xeon).", "PBEsol relaxation in VASP, 2 runs (40 atoms): 385 to 858 s each on 32 vCPUs (AMD EPYC, Intel Xeon).", "PBEsol forces on displaced atoms in VASP, 3 runs (40 atoms): 1,919 to 2,354 s each on 32 vCPUs (AMD EPYC).", "r²SCAN+rVV10 relaxation in VASP, 3 runs (40 atoms): 2,062 to 2,442 s each on 32 vCPUs (AMD EPYC).", "PBEsol permittivity and Born charges by perturbation theory in VASP, 2 runs (40 atoms): 2,376 to 6,339 s each on 32 vCPUs (AMD EPYC, Intel Xeon).", "r²SCAN+rVV10 forces on displaced atoms in VASP, 2 runs (40 atoms): 1,350 to 1,371 s each on 32 vCPUs (AMD EPYC, Intel Xeon).", "r²SCAN+rVV10 relaxation under constant forces in VASP (40 atoms): 1,223 s on 32 vCPUs (AMD EPYC).", "r²SCAN+rVV10 levels on a fine mesh in VASP (40 atoms): 1,272 s on 32 vCPUs (AMD EPYC).", "PBEsol relaxation under constant forces in VASP (40 atoms): 344 s on 32 vCPUs (Intel Xeon).", "PBEsol levels on a fine mesh in VASP, 2 runs (40 atoms): 424 to 880 s each on 32 vCPUs (AMD EPYC, Intel Xeon).", "LDA relaxation in VASP (40 atoms): 376 s on 32 vCPUs (Intel Xeon).", "LDA forces on displaced atoms in VASP, 2 runs (40 atoms): 189 to 1,320 s each on 32 vCPUs (AMD EPYC, Intel Xeon).", "LDA permittivity and Born charges by perturbation theory in VASP (40 atoms): 2,255 s on 32 vCPUs (Intel Xeon).", "LDA relaxation under constant forces in VASP (40 atoms): 347 s on 32 vCPUs (AMD EPYC).", "LDA levels on a fine mesh in VASP (40 atoms): 402 s on 32 vCPUs (Intel Xeon).", "HSE06 single point in VASP, 3 runs (20 to 40 atoms): 317 to 987 s each on 32 vCPUs (AMD EPYC).", "dielectric-dependent hybrid single point in VASP (40 atoms): 1,135 s on 32 vCPUs (AMD EPYC).", "PBEsol relaxation in VASP, 7 runs (20 atoms): 140 to 1,376 s each on 16 vCPUs (AMD EPYC, Intel Xeon).", "PBEsol forces on displaced atoms in VASP, 3 runs (20 atoms): 578 to 1,087 s each on 16 vCPUs (AMD EPYC).", "r²SCAN+rVV10 relaxation in VASP, 3 runs (20 atoms): 866 to 1,662 s each on 16 vCPUs (AMD EPYC, Intel Xeon).", "PBEsol permittivity and Born charges by perturbation theory in VASP, 2 runs (20 atoms): 784 to 1,086 s each on 16 vCPUs (AMD EPYC).", "r²SCAN+rVV10 forces on displaced atoms in VASP, 4 runs (20 atoms): 717 to 1,218 s each on 16 vCPUs (AMD EPYC).", "LDA relaxation in VASP, 2 runs (20 atoms): 296 to 349 s each on 16 vCPUs (AMD EPYC).", "LDA forces on displaced atoms in VASP, 2 runs (20 atoms): 438 to 508 s each on 16 vCPUs (AMD EPYC).", "PBEsol levels on a fine mesh in VASP, 2 runs (20 atoms): 127 to 147 s each on 16 vCPUs (Intel Xeon)."]}